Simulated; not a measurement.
{"formula": "Ba2PtAmO6", "space_group": "C2/m", "property": "band gap", "method": {"name": "HSE06, without phonons or spin–orbit coupling", "program": "our DFT code", "known_error": "We have no test on such magnets, and in our tests on four magnetic dioxides of actinides HSE06 missed the measured gap by 0.3 eV on average."}, "notes": ["The least direct gap is taken within one spin.", "With americium this gap may depend on the code: in our one test, of its diiodide, VASP's was 0.4 eV narrower than our DFT code's.", "Spin–orbit coupling, which is left out, splits a partly filled f shell, and may change this gap markedly.", "Coordinates of k are in the reciprocal axes of the conventional cell.", "The remaining notes are on the crystal's structure and ground state.", "Nearly all the compounds of Am from which the hull is built are copies of like elements' compounds, so a missing competing phase is likelier than usual.", "A partly filled 5f shell has several states in r²SCAN, and a calculation can end in one that is up to 0.1 eV per atom above the lowest, with another gap and another ranking of the magnetic orders. An order of the 5f electrons can distort a crystal far more here than it really does: in our tests it strained a cubic one by 3.5%. In our tests against measurement, r²SCAN bound trivalent americium too weakly, by about 0.8 eV for each Am atom, and tetravalent by 0.4. So it can make americium divalent where it really isn't.", "The ground state's moments on americium are the spins alone, without the orbital moments that spin–orbit coupling brings. In trivalent americium, the usual kind, the orbital moment cancels the spin, so americium may really have no moment.", "r²SCAN puts the filled 5f levels of americium too high and the empty ones too low, so the real gap may be much wider than r²SCAN's, as it was by 1.5 to 2 eV in our tests of three dioxides.", "r²SCAN can choose the wrong magnetic order, or give one to a crystal that really has none."], "structure": {"cell": {"a": 10.293, "b": 5.944, "c": 10.295, "beta": 109.57}, "sites": [["Ba", "4i", 0.1238, 0, 0.3744], ["Ba", "4i", 0.3741, 0, 0.1258], ["Pt", "4i", 0.25, 0, 0.7499], ["Am", "2a", 0, 0, 0], ["Am", "2d", 0, 0.5, 0.5], ["O", "4i", 0.142, 0, 0.8838], ["O", "4i", 0.3591, 0, 0.6215], ["O", "8j", 0.1222, 0.2405, 0.636], ["O", "8j", 0.1267, 0.2581, 0.1376]], "relaxed_in": "r²SCAN", "starting_structure": "a guess, made by putting other elements into another crystal's structure, with its cell estimated from like compounds, by learned potentials and a fit to DFT's volumes"}, "values": {"band_gap_eV": 2.09, "gap_type": "between opposite spins", "valence_top_at": "zone-boundary point k = (0.5, 0.5, 0)", "conduction_bottom_at": "zone-boundary point k = (0.5, 0.5, 0)", "least_direct_gap_eV": 2.13, "least_direct_gap_at": "zone-boundary point k = (0.5, 0.5, 0)", "band_gap_with_spin_orbit_eV": null}, "ground_state": {"method": "r²SCAN", "program": "our DFT code", "energy_above_hull_meV_per_atom": 0, "band_gap_eV": 0.56, "band_gap_with_spin_orbit_eV": 0.62, "magnetic_order": "ferrimagnetic"}, "notes_on_the_results": {"notes": ["The valence top is in the spin of the positive moments, and the conduction bottom in the other.", "HSE06 with spin–orbit coupling isn't set up here for magnets. The change that the coupling makes in r²SCAN would leave a gap of 2.15 eV, but what it does to this partly filled shell there needn't hold in HSE06.", "The remaining notes are on the crystal's structure and ground state.", "The crystal's relaxation began in space group Fm-3m with 10 atoms in the primitive cell, and didn't keep that symmetry.", "Its opposed Am moments are equal, as in an antiferromagnet, and it counts as ferrimagnetic only because no symmetry relates their sites.", "Against the structure on which the magnetic orders were first compared, the lowest one's relaxation shifts atoms by up to 0.17 Å."]}, "run_times": {"this_property": ["Our DFT code, HSE06 single point with band energies, 2 runs (20 atoms, 24 k-points, bands at 8 k-points, spin-polarised): 6.0 to 19 min each on 16 vCPUs.", "Our DFT code, PBEsol+U single point, 2 runs (20 atoms, 15 k-points, spin-polarised): 2.0 to 4.7 min each on 4 vCPUs (Intel Xeon).", "Our DFT code, PBEsol+U search for the lowest filling of the orbitals (20 atoms, 15 k-points, spin-polarised, light settings): 16 min on 4 vCPUs (Intel Xeon).", "Together these used 8.3 vCPU-hours."]}}